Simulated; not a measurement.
{"formula": "PaBrCl4", "space_group": "Pnnm", "property": "effective masses", "method": {"name": "r²SCAN+rVV10 without spin–orbit coupling or phonons, as the bare bands' conductivity masses, averaged over each edge's carriers at 300 K", "program": "The DFT code and BoltzTraP2 26.3.1"}, "notes": ["A carrier's mass is the harmonic mean over directions.", "The distance to the next band is the least at one k-point, among the states within 0.1 eV of the edge.", "A density-of-states mass gives the effective density of states at 300 K, and can lie under the conductivity mass where a band isn't parabolic.", "Spin–orbit coupling splits a degenerate valence top, and can make the holes' density-of-states mass lighter.", "Values are capped at 50 mₑ. A heavier mass is only rough, and the interpolation's noise can make it far too light.", "In reality an actinide's 5f bands are much changed by spin–orbit coupling and by correlation, which are left out, so the figures for any edge that is made of them are only a rough guide.", "Coordinates of k are in the reciprocal axes of the conventional cell.", "The remaining notes are on the crystal's structure and ground state.", "Few compounds of Pa have been made, so a missing competing phase is likelier than usual.", "Where empty 5f levels set the gap, that in r²SCAN+rVV10 can be far narrower than a hybrid functional's, and we haven't tested it against measurement.", "With spin–orbit coupling a gap in r²SCAN+rVV10 is usually too narrow, so it needn't be nearer the real one than the gap without."], "caution": "Some of these results are doubtful; see the notes after them.", "structure": {"cell": {"a": 6.904, "b": 10.916, "c": 5.714}, "sites": [["Pa", "2a", 0, 0, 0], ["Br", "2b", 0, 0, 0.5], ["Cl", "4g", 0.1791, 0.1982, 0], ["Cl", "4g", 0.3132, 0.8875, 0]], "relaxed_in": "r²SCAN+rVV10", "starting_structure": "a calculated one from the Alexandria database"}, "values": {"electron_mass_mₑ": "over 50", "electron_masses_by_direction_mₑ": {"along c": 34, "along a": "over 50", "along b": "over 50"}, "electron_density_of_states_mass_mₑ": 40, "effective_density_of_conduction_states_at_300_K_per_cm3": 6.3e+21, "conduction_bottom_at": "zone-boundary point k = (0, 0.5, 0.5)", "distance_to_the_next_conduction_band_eV": 0.0, "hole_mass_mₑ": 5.1, "hole_masses_by_direction_mₑ": {"along c": 3.4, "along a": 5.9, "along b": 8.4}, "hole_density_of_states_mass_mₑ": 7.1, "effective_density_of_valence_states_at_300_K_per_cm3": 4.7e+20, "valence_top_at": "zone-boundary point k = (0.5, 0, 0.5)", "distance_to_the_next_valence_band_eV": 0.0}, "ground_state": {"method": "r²SCAN+rVV10", "program": "dft", "energy_above_hull_meV_per_atom": 76, "magnetic_order": "none"}, "notes_on_the_results": {"notes": ["The conduction band comes within 0.02 eV of its bottom at the zone-boundary point k = (0.5, 0, 0.5) too.", "Electrons, whose edge lies at the zone-boundary point k = (0, 0.5, 0.5): 33.5 mₑ along c, 660 along a and 3800 along b, with a harmonic mean of 95. Their band comes within 0.02 eV of that edge at the zone-boundary point k = (0.5, 0, 0.5), where the gap counts as direct. Their density-of-states mass, with all bands and valleys, is 39.7 mₑ. Two bands meet at the edge, to within 5 meV.", "Two bands meet at the valence top, to within 5 meV.", "The remaining notes are on the crystal's structure and ground state.", "The crystal's relaxation began in space group P2_1/c with 12 atoms in the primitive cell, and ended within 0.03 Å of the higher symmetry of space group Pnnm."], "on_the_method": {"known_error": "We have no test on bands as narrow as its electrons' and holes', whose masses depend strongly on the functional, and whose real carriers often hop as small polarons."}}, "run_times": {"this_property": ["r²SCAN+rVV10 single point with band energies, 5 runs (12 atoms, 24 k-points): from 9 s (bands at 33 k-points) to 39 s (bands at 320 k-points) on 16 vCPUs (Intel Xeon), summing to 1.8 min.", "BoltzTraP2, band interpolation and Boltzmann transport (12 atoms, 18 bands, 292 irreducible k-points): 8 s on 4 vCPUs (AMD EPYC).", "Together these used 29 vCPU-minutes."]}}